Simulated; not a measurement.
{"film": "amorphous Ga–Zn oxide (Ga:Zn = 2:1)", "defect": "an oxygen vacancy", "method": "Plane-wave PAW DFT in VASP 6.6.1, with the potentials In_d, Ga_d_GW, Zn, O and H, at 450 eV, in a periodic amorphous cell of about 72 metal atoms, made self-consistent at the one k-point (¼, ¼, ¼). Each run begins with a rough one in PBEsol, which in a charged cell gives a BRMIX warning, as it starts from neutral atoms. Every run is a single point at a structure that r²SCAN relaxed in our DFT code, in a cell that a learned potential had quenched. A defect's structure is a minimum from a search about one site. It needn't be the lowest there, nor its charge the stable one. The cell has one defect for about 100 O, and a uniform background cancels any charge. Its O are matched to the perfect film's by the least movement, which also names any vacant site, and a distance from the defect is from the nearest of that site and its H. The O K edge is the absorption of X-rays by one O's 1s electron, in the dipole approximation, as the mean of three polarisations. The cell is made self-consistent, without spin, with a whole 1s electron or half of one taken from that O and from the cell, in the meta-GGA r²SCAN or LAK. With that density held, the empty levels are found at four special k-points. A line's energy is its level, plus the cost in total energy of the whole hole in the same functional, plus one constant for each method, which puts crystalline ZnO's highest peak at 537.6 eV, the median of seven published spectra, which span 1.1 eV. Lines are Gaussians, 1 eV wide at half height, and there are no vibrations or excitations of a second electron. Everything is for 528 to 548 eV. The edge is where the cross-section first reaches 0.25 Mb, the mean energy is weighted by it, and a peak is a maximum that stands out by 3% of the highest. An initial-state shift is the depth of r²SCAN's 1s level with no hole, less the mean in the perfect cell. For that, the levels of the half of the atoms that lie furthest from the defect are aligned with the perfect cell's. The O is the hydroxyl's, or at a vacancy the one within 4 Å whose level the vacancy changes most, up or down. It's compared with the O at the same site of the perfect film. A film's spectrum would be the mean over all its O. The initial-state shifts aren't corrected for the charged defect's periodic images or background. In, Ga and Zn count as bonded to O within 2.65, 2.35 and 2.5 Å, and to H within 2.45, 2.2 and 2.25, and H to O within 1.3.", "film's_making": "The film is modelled by 8 cubic, periodic and stoichiometric cells of 168 atoms, with no surface and no hydrogen of their own. A learned potential cooled each from a melt, at 10 K/ps from 1,900 to 700 K, at no pressure. r²SCAN relaxed the cells to zero pressure, though a cube keeps a shear stress of about 1 GPa, and aged them: it put a vacancy (neutral, and +2) or a proton at each O, or a hydride beside each metal atom, relaxed, undid that and relaxed again, and kept any form that was over 0.04 eV lower with no O–O or metal–metal bond. A wider search can still find lower ones. A sputtered or ALD film isn't made so, and its structure may differ.", "known_errors": "At three sites in r²SCAN with a whole hole, a 3×3×3 mesh in place of the four k-points changed the cross-section by 1% on average, and moved the edge and peaks by at most 0.1 eV, though a faint peak can come or go. No larger cell was tried, and no second code has repeated a spectrum.", "lab_check": "Six measured peaks of crystalline β-Ga₂O₃, In₂O₃ and Mg(OH)₂ were compared with our nearest ones. On the scale that we had fixed beforehand, from the highest peaks of ZnO and MgO, r²SCAN's with a whole hole were 1.0 eV off on average, or 30% of the peaks' spacing, which misses our bar of 15%. That matched different peaks of MgO, so after seeing the spectra we set the scale here on ZnO alone. On it the miss is 0.5 eV (15%) with a whole hole in either functional, which is no fresh test. Half a hole does as well on the oxides, but gives no separate first peak in the hydroxide. The heights weren't checked, and we found no measured spectrum of a film like these or of a defect.", "series": "O K edges: oxygen vacancies in amorphous Ga–Zn oxide (Ga:Zn = 2:1)", "cell": {"name": "cell 7, site 112, from a later search", "atoms_with_no_defect": "Ga48 Zn24 O96", "side_Å": 12.9, "film's_density_g/cm³": 5.08}, "charge": "+2", "metals_about_the_vacant_site_in_the_perfect_film": "Ga3", "atoms_within_4_Å_of_the_defect_or_described_below,_by_their_numbers_in_this_cell,_xyz_in_Å": "the vacant site: 0.00 0.00 0.00; Ga 41: -1.22 -0.76 -1.74; O 122: 0.56 -0.61 -2.12; Ga 42: 2.07 -0.36 -1.11; O 91: -1.84 -1.83 -0.34; Ga 34: -1.80 -1.31 1.47; O 119: 2.41 1.25 -0.33; O 90: 1.62 0.27 2.23; O 87: -2.31 0.65 -1.47; O 154: 2.20 -1.84 -0.05; Zn 56: 1.57 -1.57 1.83; O 82: -1.92 0.44 2.18; O 98: -0.33 -2.20 1.94; Ga 9: 2.05 1.84 1.40; O 161: -1.22 3.20 0.54; Ga 36: -1.98 2.37 1.92; O 83: 0.78 2.85 2.45", "about_this_form": ["The film doesn't go back once this defect is undone, so its changes include a lasting rearrangement."], "O": "atom 122", "is": "the most changed O within 4 Å", "neighbours_(and_how_many_O_each_metal_has)": "Ga at 1.82 Å (4 O), Ga at 1.83 Å (4 O), Zn at 2.02 Å (4 O)", "from_the_defect_Å": 2.28, "in_the_perfect_film": "Ga at 1.83 Å (5 O), Ga at 1.88 Å (5 O), Zn at 1.91 Å (4 O)", "moved_from_there_Å": 0.28, "initial-state_shift_in_r²SCAN_eV": 0.52, "of_which_the_change_from_the_perfect_film_eV": 0.65, "absorption_in_the_perfect_film": {"cross-section_in_Mb_at_every_0.5_eV_from_528_eV": {"r²SCAN, whole hole": "0.00 0.00 0.00 0.00 0.00 0.00 0.00 0.02 0.07 0.17 0.38 0.71 1.03 1.22 1.24 1.14 0.94 0.73 0.68 0.65 0.62 0.59 0.55 0.50 0.45 0.46 0.48 0.46 0.45 0.44 0.44 0.42 0.45 0.52 0.53 0.53 0.58 0.56 0.50 0.44 0.42", "r²SCAN, half a hole": "0.00 0.00 0.00 0.00 0.00 0.00 0.01 0.04 0.10 0.18 0.32 0.48 0.68 0.98 1.23 1.29 1.12 1.00 0.95 0.86 0.80 0.76 0.69 0.60 0.56 0.58 0.56 0.54 0.52 0.54 0.51 0.49 0.55 0.59 0.58 0.63 0.65 0.62 0.56 0.51 0.50", "LAK, whole hole": "0.00 0.00 0.00 0.00 0.00 0.00 0.01 0.03 0.08 0.20 0.43 0.76 1.05 1.20 1.23 1.12 0.88 0.69 0.64 0.60 0.57 0.54 0.50 0.46 0.42 0.44 0.45 0.43 0.43 0.43 0.43 0.41 0.45 0.52 0.53 0.54 0.57 0.53 0.46 0.42 0.41"}, "peaks_in_eV_(and_Mb)": {"r²SCAN, whole hole": "534.8 (1.25), 546.1 (0.58)", "r²SCAN, half a hole": "535.4 (1.30), 545.9 (0.65)", "LAK, whole hole": "534.9 (1.24), 545.9 (0.57)"}, "edge_eV": {"r²SCAN, whole hole": 532.73, "r²SCAN, half a hole": 532.77, "LAK, whole hole": 532.65}, "mean_energy_eV": {"r²SCAN, whole hole": 539.22, "r²SCAN, half a hole": 539.54, "LAK, whole hole": 539.16}}, "absorption_with_the_defect": {"cross-section_in_Mb_at_every_0.5_eV_from_528_eV": {"r²SCAN, whole hole": "0.00 0.00 0.00 0.00 0.00 0.00 0.00 0.02 0.09 0.17 0.37 0.78 1.04 1.03 1.11 1.21 1.15 0.98 0.78 0.65 0.61 0.65 0.63 0.56 0.53 0.48 0.45 0.49 0.49 0.47 0.45 0.41 0.35 0.34 0.38 0.39 0.39 0.41 0.40 0.38 0.38", "r²SCAN, half a hole": "0.00 0.00 0.00 0.00 0.00 0.00 0.00 0.03 0.08 0.17 0.34 0.57 0.70 0.76 0.96 1.22 1.31 1.23 1.12 0.93 0.84 0.84 0.80 0.75 0.67 0.60 0.62 0.64 0.62 0.61 0.58 0.49 0.43 0.45 0.46 0.46 0.48 0.47 0.45 0.44 0.42", "LAK, whole hole": "0.00 0.00 0.00 0.00 0.00 0.00 0.01 0.05 0.12 0.21 0.45 0.85 1.01 0.99 1.08 1.19 1.14 0.94 0.74 0.60 0.56 0.59 0.55 0.51 0.50 0.46 0.44 0.47 0.46 0.45 0.43 0.39 0.35 0.35 0.39 0.39 0.39 0.41 0.38 0.36 0.36"}, "peaks_in_eV_(and_Mb)": {"r²SCAN, whole hole": "535.5 (1.21), 538.6 (0.66), 541.7 (0.49), 546.6 (0.42)", "r²SCAN, half a hole": "535.9 (1.31), 546.1 (0.48)", "LAK, whole hole": "535.6 (1.20), 546.4 (0.41)"}, "edge_eV": {"r²SCAN, whole hole": 532.76, "r²SCAN, half a hole": 532.78, "LAK, whole hole": 532.63}, "mean_energy_eV": {"r²SCAN, whole hole": 538.82, "r²SCAN, half a hole": 539.28, "LAK, whole hole": 538.74}}, "change_from_the_perfect_film_eV": {"edge": {"r²SCAN, whole hole": 0.03, "r²SCAN, half a hole": 0.02, "LAK, whole hole": -0.02}, "mean energy": {"r²SCAN, whole hole": -0.4, "r²SCAN, half a hole": -0.26, "LAK, whole hole": -0.42}}, "run_times": ["r²SCAN ground state, with core levels and field gradients, in VASP, 2 runs (167 to 168 atoms): 534 to 568 s each on 16 vCPUs (AMD EPYC).", "r²SCAN single point with a core hole, and its absorption at that density, in VASP, 2 runs (167 to 168 atoms): 1,654 to 1,910 s each on 16 vCPUs (AMD EPYC, Intel Xeon).", "r²SCAN single point with half a core hole, and its absorption at that density, in VASP, 2 runs (167 to 168 atoms): 1,400 to 1,407 s each on 16 vCPUs (AMD EPYC).", "LAK single point with a core hole, and its absorption at that density, in VASP, 2 runs (167 to 168 atoms): 1,347 to 2,647 s each on 16 vCPUs (AMD EPYC).", "LAK ground state, with core levels and field gradients, in VASP, 2 runs (167 to 168 atoms): 401 to 659 s each on 16 vCPUs (AMD EPYC, Intel Xeon)."]}